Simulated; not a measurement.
{"formula": "HoCoB5O10", "space_group": "P2_1/c", "property": "effective masses", "method": {"name": "r²SCAN+U without spin–orbit coupling or phonons, as the bare bands' conductivity masses, averaged over each edge's carriers at 300 K", "program": "Our DFT code and BoltzTraP2 26.3.1"}, "notes": ["A carrier's mass is the harmonic mean over directions.", "The distance to the next band is the least at one k-point, among the states within 0.1 eV of the edge.", "A density-of-states mass is that of one band with both spins which would hold as many carriers.", "Real 4f levels, which are left out, can lie within the gap, and then take the place of a band edge.", "The moments are held in their order, which a real crystal may have lost at 300 K. Another order, even of nearly the same energy, can halve or double a heavy mass.", "Values are capped at 50 mₑ. A heavier mass is only rough, and the interpolation's noise can make it far too light.", "These masses can depend strongly on the U, and with the same U two codes differed by a quarter in one of our tests. Real carriers in such a crystal may hop as small polarons, which are left out.", "Coordinates of k are in the reciprocal axes of the conventional cell.", "The remaining notes are on the crystal's structure and ground state.", "Ho is calculated as trivalent, with its 4f electrons held in the core, so their moment and levels are left out. Its PAW file is pslibrary's, regenerated with an added f projector that was set by agreement with VASP.", "In our tests on oxides, the gap in r²SCAN with a U missed measured ones by 0.5 eV on average, and was about as often too wide as too narrow.", "r²SCAN+U can choose the wrong magnetic order, or give one to a crystal that really has none."], "caution": "Some of these results are doubtful; see the notes after them.", "values": {"electron_mass_mₑ": "over 50", "electron_masses_by_direction_mₑ": {"at 12° from c": "over 50", "along b": "over 50", "at 12° from the normal to the bc plane": "over 50"}, "electron_density_of_states_mass_mₑ": 27, "effective_density_of_conduction_states_at_300_K_per_cm3": 3.5e+21, "conduction_bottom_at": "zone-boundary point k = (0.5, 0, 0)", "distance_to_the_next_conduction_band_of_its_spin_eV": 0.0, "distance_to_the_conduction_bottom_of_the_other_spin_eV": 2.08, "hole_mass_mₑ": 46, "hole_masses_by_direction_mₑ": {"along b": 35, "at 12° from c": 39, "at 12° from the normal to the bc plane": "over 50"}, "hole_density_of_states_mass_mₑ": 18, "effective_density_of_valence_states_at_300_K_per_cm3": 1.8e+21, "valence_top_at": "near k = (0.5, 0.37, 0)", "distance_to_the_next_valence_band_of_its_spin_eV": 0.0, "distance_to_the_valence_top_of_the_other_spin_eV": 0.09}, "structure": {"cell": {"a": 8.484, "b": 7.591, "c": 12.187, "beta": 129.92}, "sites": [["Ho", "4e", 0.0589, 0.1843, 0.2418], ["Co", "4e", 0.4684, 0.5967, 0.8692], ["B", "4e", 0.0825, 0.6752, 0.6023], ["B", "4e", 0.151, 0.6024, 0.9893], ["B", "4e", 0.2801, 0.0325, 0.0569], ["B", "4e", 0.3356, 0.5729, 0.252], ["B", "4e", 0.4748, 0.188, 0.9097], ["O", "4e", 0.0245, 0.7322, 0.9764], ["O", "4e", 0.0999, 0.1113, 0.921], ["O", "4e", 0.114, 0.5564, 0.8686], ["O", "4e", 0.1874, 0.7038, 0.2258], ["O", "4e", 0.2295, 0.5281, 0.6481], ["O", "4e", 0.3053, 0.5325, 0.1201], ["O", "4e", 0.31, 0.0932, 0.7988], ["O", "4e", 0.3307, 0.6245, 0.5104], ["O", "4e", 0.4191, 0.1519, 0.4274], ["O", "4e", 0.4589, 0.1478, 0.1416]], "relaxed_in": "r²SCAN+U (U = 2.3 eV on Co)", "starting_structure": "a measured one from the Crystallography Open Database"}, "ground_state": {"method": "r²SCAN+U", "program": "our DFT code", "energy_above_hull_meV_per_atom": 2, "magnetic_order_without_4f_moments": "ferromagnetic", "kind_of_order_is_decided_in_this_method": false}, "notes_on_the_results": {"notes": ["The conduction band comes within 0.02 eV of its bottom at a point near k = (0.4, 0, −0.22) too.", "Electrons, whose edge lies at the zone-boundary point k = (0.5, 0, 0): 430 mₑ at 12° from c, 470 along b and 640 at 12° from the normal to the bc plane, with a harmonic mean of 500. Their band comes within 0.02 eV of that edge at a point near k = (0.4, 0, −0.22), where the gap counts as direct. Their density-of-states mass, that of one band with both spins which would hold as many carriers as all their valleys do, is 26.9 mₑ. At the edge's own wavevector, the next band of its spin lies 0.01 eV higher. Among the states within 0.1 eV of the edge, that vertical distance falls to zero. The other spin's edge lies about 2.08 eV higher.", "The valence band comes within 0.02 eV of its top at a point near k = (0.4, 0, −0.22) too.", "Holes, whose edge lies at a point near k = (0.5, 0.37, 0): 35.4 mₑ along b, 38.8 at 12° from c and 95 at 12° from the normal to the bc plane, with a harmonic mean of 46.4. Their band comes within 0.02 eV of that edge at a point near k = (0.4, 0, −0.22), where the gap counts as direct. Their density-of-states mass, that of one band with both spins which would hold as many carriers as all their valleys do, is 17.5 mₑ. At the edge's own wavevector, the next band of its spin lies 0.03 eV lower. Among the states within 0.1 eV of the edge, that vertical distance falls to zero. The other spin's edge lies about 0.09 eV lower.", "The remaining notes are on the crystal's structure and ground state.", "The magnetic order is undecided, since the lowest states are too close to rank with confidence."], "on_the_method": {"known_error": "We have no test on magnets or on bands as narrow as its electrons' and holes', whose masses depend strongly on the functional and the U, and whose real carriers often hop as small polarons."}}, "run_times": {"this_property": ["Our DFT code, r²SCAN+U single point with band energies, 8 runs (68 atoms, 72 k-points, spin-polarised): from 44 s (bands at 1 k-point) to 4.1 min (bands at 160 k-points) on 16 vCPUs (AMD EPYC), summing to 21 min.", "BoltzTraP2, band interpolation and Boltzmann transport (68 atoms, 16 bands, 167 irreducible k-points): 5 s on 4 vCPUs (Intel Xeon).", "Together these used 5.6 vCPU-hours."]}}